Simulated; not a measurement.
{"formula": "Y3ScC2S2", "space_group": "P3m1", "property": "refractive index and optical absorption", "method": {"name": "r²SCAN by independent particles, moved to HSE06's gap, without excitons, local fields, phonons or spin–orbit coupling", "program": "dft", "known_error": "In our tests on 54 crystals with direct gaps over 1.2 eV, it missed the refractive index measured below the gap by 3% on average, while Abbe numbers were about a quarter too high, and absorption near the edge was often only half the measured."}, "caution": "The crystal's structure or ground state is in some doubt; see the notes after the results.", "structure": {"cell": {"a": 3.648, "c": 12.659}, "sites": [["Y", "1a", 0, 0, 0], ["Y", "1a", 0, 0, 0.2998], ["Y", "1b", "1/3", "2/3", 0.5133], ["Sc", "1b", "1/3", "2/3", 0.7992], ["C", "1c", "2/3", "1/3", 0.4068], ["C", "1c", "2/3", "1/3", 0.8945], ["S", "1a", 0, 0, 0.6643], ["S", "1b", "1/3", "2/3", 0.1502]], "relaxed_in": "r²SCAN", "starting_structure": "a calculated one from the Open Quantum Materials Database"}, "values": {"refractive_index_at_long_wavelengths": 3.31, "electronic_permittivity": 11.0, "refractive_index_at_589_nm": 3.32, "refractive_index_at_589_nm_by_polarisation": {"across c": 3.23, "along c": 3.58}, "birefringence_at_long_wavelengths": 0.358, "birefringence_at_589_nm": 0.349, "abbe_number": null, "onset_of_direct_absorption_at_1_per_μm_eV": 1.03, "onset_above_band_gap_eV": 0.41, "onset_of_direct_absorption_at_10_per_μm_eV": 1.24, "direct_absorption_at_589_nm_per_μm": 18, "efficiency_of_an_ideal_solar_cell_0.5_μm_thick_by_direct_absorption_percent": 14.7}, "ground_state": {"method": "r²SCAN", "program": "dft", "energy_above_hull_meV_per_atom": 49, "magnetic_order": "none"}, "notes_on_the_results": {"notes": ["Every transition is moved up by 0.42 eV, which makes the least direct gap 1.03 eV, as in HSE06. The band gap in HSE06 is 0.62 eV, and without phonons nothing is absorbed between the two.", "The transition across r²SCAN's least direct gap, at M, is allowed: its Kane energy 2|p|²/m is 1.31 eV, as a mean over polarisations (2.0 across c and 0.00 along c).", "Some polarisation reaches 1 per μm at 1.03 eV, and at 1.49 eV all of them do, a spread of 0.46 eV. By axis, it is first reached at 1.03 eV across c and 1.49 eV along c.", "Up to 8 eV, the mean ε₂, smoothed by 0.1 eV, has peaks of 10 at 3.0 eV and 8.3 at 6.9 eV.", "Light of 589 nm lies above the direct gap, so the index there is the real part of a complex one, which we haven't tested and which can change fast with the wavelength. The mean index doesn't rise from 656 nm to 486, where it is 3.32 and 3.30, so it has no Abbe number.", "Sunlight (AM1.5G) offers 61.5 mA/cm² above the band gap of 0.62 eV, of which a film 500 nm thick on a mirror, with no reflection at its front, absorbs 46.6 by direct transitions. With only the radiative loss of a perfect absorber with that gap, a film's efficiency would be 14.7%.", "The onsets share the error of HSE06's gap. In our tests on 27 semiconductors to which it gave under 1 eV, HSE06 missed the measured gap by 0.2 eV on average.", "The remaining notes are on the crystal's structure and ground state.", "In r²SCAN, a gap as narrow as this crystal's is often half the real one, or less."]}, "run_times": {"this_property": ["HSE06 single point with band energies (8 atoms, 144 k-points, bands at 2 k-points): 30 s on 16 vCPUs (AMD EPYC).", "r²SCAN single point with independent-particle optics (8 atoms, 225 k-points, 82 bands, k·p interpolation between the k-points): 46 s on 4 vCPUs (AMD EPYC).", "r²SCAN single point with independent-particle optics (8 atoms, 225 k-points, 1 k-point for the optics, 32 empty bands): 18 s on 4 vCPUs (AMD EPYC).", "Together these used 12 vCPU-minutes."]}}